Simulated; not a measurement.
{"formula": "ZnPt(CN)4", "space_group": "P4_2/mcm", "property": "effective masses", "method": {"name": "r²SCAN without spin–orbit coupling or phonons, as the bare bands' conductivity masses, averaged over each edge's carriers at 300 K", "program": "The DFT code and BoltzTraP2 26.3.1"}, "notes": ["A carrier's mass is the harmonic mean over directions.", "The distance to the next band is the least at one k-point, among the states within 0.1 eV of the edge.", "A density-of-states mass gives the effective density of states at 300 K, and can lie under the conductivity mass where a band isn't parabolic.", "Spin–orbit coupling on its heavy atoms can change the masses markedly.", "Values are capped at 50 mₑ. A heavier mass is only rough, and the interpolation's noise can make it far too light.", "The remaining notes are on the crystal's structure and ground state.", "The gap in r²SCAN is typically 20 to 30% too narrow, by our tests.", "With spin–orbit coupling a gap in r²SCAN is usually too narrow, so it needn't be nearer the real one than the gap without."], "caution": "Some of these results are doubtful; see the notes after them.", "structure": {"cell": {"a": 5.357, "c": 13.429}, "sites": [["Zn", "2b", 0, 0, 0.25], ["Pt", "2c", 0.5, 0.5, 0], ["C", "8o", 0.3154, 0.3154, 0.1033], ["N", "8o", 0.2055, 0.2055, 0.1631]], "relaxed_in": "r²SCAN", "starting_structure": "a measured one from the Crystallography Open Database"}, "values": {"electron_mass_mₑ": 5.1, "electron_masses_by_direction_mₑ": {"in the ab plane": 3.5, "along c": "over 50"}, "electron_density_of_states_mass_mₑ": 8.7, "effective_density_of_conduction_states_at_300_K_per_cm3": 6.5e+20, "conduction_bottom_at": "Z", "distance_to_the_next_conduction_band_eV": 0.0, "hole_mass_mₑ": 24, "hole_masses_by_direction_mₑ": {"in the ab plane": 17, "along c": "over 50"}, "hole_density_of_states_mass_mₑ": 16, "effective_density_of_valence_states_at_300_K_per_cm3": 1.6e+21, "valence_top_at": "M", "distance_to_the_next_valence_band_eV": 0.0}, "ground_state": {"method": "r²SCAN", "program": "dft", "energy_above_hull_meV_per_atom": 225, "magnetic_order": "none"}, "notes_on_the_results": {"notes": ["Electrons, whose edge lies at Z: 3.52 mₑ in the ab plane and 64 along c, with a harmonic mean of 5.13. Their density-of-states mass, with all bands and valleys, is 8.73 mₑ. Two bands meet at the edge.", "Holes, whose edge lies at M: 16.6 mₑ in the ab plane and 150 along c, with a harmonic mean of 23.7. Their density-of-states mass, with all bands and valleys, is 15.7 mₑ. At the edge's own wavevector, the next band lies 0.02 eV lower. Among the states within 0.1 eV of the edge, that vertical distance falls to zero."], "on_the_method": {"known_error": "We have no test on bands as narrow as its electrons' and holes', whose masses depend strongly on the functional, and whose real carriers often hop as small polarons."}}, "run_times": {"this_property": ["r²SCAN single point with band energies (20 atoms, 32 k-points, bands at 24 k-points): 10 s on 4 vCPUs (AMD EPYC).", "r²SCAN single point with band energies, 4 runs (20 atoms, 32 k-points): from 13 s (bands at 131 k-points) to 24 s (bands at 320 k-points) on 16 vCPUs (AMD EPYC), summing to 74 s.", "BoltzTraP2, band interpolation and Boltzmann transport (20 atoms, 9 bands, 264 irreducible k-points): 4 s on 4 vCPUs (AMD EPYC).", "Together these used 21 vCPU-minutes."]}}